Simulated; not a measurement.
{"formula": "La3Ge2Si4", "space_group": "C2/m", "property": "plasma frequency and Fermi velocity", "method": {"name": "r²SCAN", "program": "The DFT code and BoltzTraP2 26.3.1", "known_error": "In our tests on 28 metals, its plasma frequencies missed the measured ones by 13% in the median and were mostly too high, most of all in the magnets Fe and FeSn, at 1.7 and 2.6 times the measured."}, "notes": ["The sums over the Fermi surface are at 300 K, without spin–orbit coupling. The plasma frequency is Drude's, unscreened. All electrons are taken to have one mean free path λ, which isn't calculated. Correlations that make electrons heavier are left out."], "caution": "Some of these results are doubtful; see the notes after them.", "values": {"plasma_frequency_eV": 4.82, "rms_fermi_velocity_1e5_m_per_s": 6.15, "resistivity_times_mean_free_path_1e-16_ohm_m2": 14.1, "lowest_plasma_frequency_eV": 3.42, "highest_plasma_frequency_eV": 5.77, "resistivity_times_mean_free_path_along_best_axis_1e-16_ohm_m2": 10.7, "resistivity_times_mean_free_path_along_worst_axis_1e-16_ohm_m2": 24.1}, "structure": {"cell": {"a": 11.69, "b": 4.048, "c": 8.749, "beta": 100.77}, "sites": [["La", "2a", 0, 0, 0], ["La", "4i", 0.3346, 0, 0.3315], ["Ge", "4i", 0.3812, 0, 0.7177], ["Si", "4i", 0.0453, 0, 0.3895], ["Si", "4i", 0.284, 0, 0.9544]], "relaxed_in": "r²SCAN", "starting_structure": "a calculated one from the Alexandria database"}, "ground_state": {"method": "r²SCAN", "program": "dft", "energy_above_hull_meV_per_atom": 58, "magnetic_order": "none"}, "notes_on_the_results": {"notes": ["The plasma frequency is 5.77 eV at 14° from [10−1], 4.95 along b and 3.42 at 3° from [101], with a root mean square of 4.82. On their own k-mesh, these sums have 0.53 states per eV and atom at the Fermi level.", "The resistivity times λ is 10.7 × 10⁻¹⁶ Ω m² at 13° from [10−1], 12.7 along b and 24.1 at 3° from [101], with a harmonic mean of 14.1.", "A check of the slopes at some points suggests that the interpolation makes the plasma frequency about 5% too low."]}, "run_times": {"this_property": ["r²SCAN single point with band energies, 18 runs (9 atoms, 225 k-points): from 11 s (bands at 112 k-points) to 58 s (bands at 2,261 k-points) on 16 vCPUs (AMD EPYC), summing to 9.4 min.", "BoltzTraP2, band interpolation and Boltzmann transport, 4 runs (9 atoms): from 6 s (7 bands, 112 irreducible k-points) to 22 s (7 bands, 2,261 irreducible k-points) on 4 vCPUs (Intel Xeon), summing to 41 s.", "BoltzTraP2, band interpolation and Boltzmann transport, 2 runs (9 atoms, 7 bands): 87 s (5,906 irreducible k-points) and 8.5 min (13,178 irreducible k-points) on 32 vCPUs (AMD EPYC).", "Together these used 7.9 vCPU-hours."]}}